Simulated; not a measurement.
{"formula": "Ba4Pd2Cu", "space_group": "Cm", "property": "Bader charges", "method": {"name": "r²SCAN, with Bader's analysis of the density", "program": "our DFT code", "known_error": "In our tests on over 100 crystals, our DFT code's and VASP's mean charges of an element differed by 0.01 e in the median, and by about 0.3 e at most, in perchlorates, where our DFT code's match a calculation with all the electrons."}, "notes": ["Sites are numbered by element in the order of the structure's list, and are given only where an element's atoms differ by 0.05 e or more.", "A Bader charge is not an oxidation state: in a salt it's usually smaller, and in an alloy it also counts how the atoms share the space.", "Our own script averages the atoms' charges, and gives any maximum of the density on a bond between two like atoms of a non-metal or metalloid to those atoms.", "Electrons between the atoms, as in an electride, count as an atom's unless the density has a maximum there."], "structure": {"cell": {"a": 12.848, "b": 9.619, "c": 8.636, "beta": 108.48}, "sites": [["Ba", "2a", 0, 0, 0], ["Ba", "2a", 0.0105, 0, 0.5061], ["Ba", "2a", 0.4873, 0, 0.9892], ["Ba", "2a", 0.4997, 0, 0.5073], ["Ba", "4b", 0.2262, 0.2442, 0.8626], ["Ba", "4b", 0.247, 0.2462, 0.368], ["Pd", "2a", 0.2759, 0, 0.1366], ["Pd", "2a", 0.2898, 0, 0.6419], ["Pd", "4b", 0.4364, 0.263, 0.7154], ["Cu", "2a", 0.7796, 0, 0.1362], ["Cu", "2a", 0.8119, 0, 0.6563]], "relaxed_in": "r²SCAN", "starting_structure": "a calculated one from the Alexandria database"}, "values": {"mean_charges_e": {"Ba": 0.99, "Pd": -1.43, "Cu": -1.09}, "charges_of_unlike_sites_e": {"Ba1": 0.99, "Ba2": 0.92, "Ba3": 1.03, "Ba4": 0.96, "Ba5": 1.09, "Ba6": 0.93, "Pd1": -1.64, "Pd2": -1.29, "Pd3": -1.41, "Cu1": -1.35, "Cu2": -0.84}, "mean_basin_volumes_Å3": {"Ba": 35.7, "Pd": 37.0, "Cu": 36.1}}, "ground_state": {"method": "r²SCAN", "program": "our DFT code", "energy_above_hull_meV_per_atom": 59, "magnetic_order": "none"}, "run_times": {"this_property": ["Our DFT code, r²SCAN single point with Bader charges (14 atoms, 180 k-points): 45 s on 16 vCPUs (AMD EPYC)."]}}